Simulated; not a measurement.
{"formula": "NiCu", "space_group": "P4/mmm", "property": "barrier to an atom's migration", "of": {"atom": "Cu", "mechanism": "vacancy", "path": "the easiest"}, "method": {"name": "a search for hops in the learned potential PET-OMat, which gave no path to be calculated in r²SCAN", "program": "UPET 0.3.1 and ASE 3.30", "known_error": "For vacancies in eight pure metals in our tests, plain r²SCAN missed measured barriers by 0.12 eV on average."}, "notes": ["Within one search, any second potential only recalculates the energies, with no atom moved, and its figures aren't given here."], "caution": "Some of these results are doubtful; see the notes after them.", "structure": {"cell": {"a": 2.484, "c": 3.531}, "sites": [["Ni", "1a", 0, 0, 0], ["Cu", "1d", 0.5, 0.5, 0.5]], "relaxed_in": "r²SCAN", "starting_structure": "an ordered model of a disordered alloy, made by putting other elements into a structure from the Materials Project or the Crystallography Open Database and relaxing it with the learned potential PET-OMat"}, "values": {"barrier_eV": null}, "ground_state": {"method": "r²SCAN", "program": "dft", "energy_above_hull_meV_per_atom": 80, "magnetic_order": "ferromagnetic"}, "notes_on_the_results": {"notes": ["No barrier is given, since in the learned potential PET-OMat an atom of Ni leaves its own site and fills the vacancy, which is then no longer one of Cu.", "The search ran in the learned potential PET-OMat, in a supercell of 64 atoms that repeats every 9.9 Å, with the crystal's lattice held. The vacancy and its saddles were then relaxed again in a cell of 320 atoms (14.1 Å), whose energies are given.", "The vacancy can rest in several forms. The lowest turned up only along one of the paths, and is on a single site (1 atom of Ni has moved 2.5 Å). Another, which is 0.42 eV higher, is on a single site.", "Energies are counted from the vacancy's lowest form. The lowest hops are one of 2.48 Å along a, with its saddle at 1.30 eV; one of 3.53 Å along c, at 4.19 eV; one of 3.51 Å along ⟨110⟩, at 4.53 eV; one of 4.98 Å along ⟨111⟩, at 6.70 eV in the smaller cell. A saddle that is given only for the smaller cell couldn't be followed into the larger. Of 5 candidate hops, 4 were followed to a saddle.", "As the potential relaxes them, without DFT, the hops that it followed to a saddle cross the crystal in the ab plane at 1.30 eV, which fails a check and may be far off. That figure doesn't count as a value. Every barrier, place, length and energy here, but the perfect crystal's, comes from structures that the learned potential relaxed and DFT didn't.", "The remaining notes are on the crystal's structure and ground state.", "Another structure of this formula, one from the Materials Project in space group R-3m, lies 41 meV per atom below the crystal.", "DFT often gives a metal weak moments that the real one lacks, so this one's may not be real."]}, "run_times": {"this_property": ["The learned potential PET-OMat, relaxations and nudged elastic bands for a vacancy's hops (63 atoms, at least 4 paths, minima and saddles relaxed again with 319 atoms): 32 min on 16 vCPUs (AMD EPYC)."]}}